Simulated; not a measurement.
{"formula": "CaPdBi2", "space_group": "P4/nmm", "property": "electric field gradients and quadrupole couplings", "method": {"name": "r²SCAN+rVV10", "program": "our DFT code", "known_error": "In our tests on 74 crystals, 83 quadrupole couplings of various elements lay typically 10% from the measured ones, and within 25% four times in five, though small ones can be far off."}, "notes": ["The gradients are for atoms at rest. Vzz is the tensor's principal value of largest size. A coupling is the size of eQVzz/h, for the isotope's tabulated quadrupole moment Q (Stone, IAEA, INDC(NDS)-0833, 2021, and for Bi arXiv:2503.19488). A site's number counts its element's sites in the structure's order. The gradients are calculated with harder PAW data than usual, which can change the gradients at elements other than Bi by about a tenth.", "Spin–orbit coupling is left out, which can move the gradients at and beside Bi. In our tests it moved some heavy elements' by next to nothing, and Bi's in Bi₂Se₃ by over half.", "The gradient at Pd is what is left of large parts that cancel. In our repeats of gradients over 0.3 × 10²¹ V/m² that passed our other checks, our DFT code's and VASP's sizes differed by over a quarter at 3 of 36 sites of Pd and 12 of 55 of Pt."], "caution": "Some of these results are doubtful; see the notes after them.", "values": {"sites": {"Ca": {"Vzz_1e21_V_per_m2": -0.8, "asymmetry": 0.0, "isotope": "43Ca", "quadrupole_coupling_size_MHz": 0.785, "highest_NQR_line_MHz": 0.168}, "Pd": {"Vzz_1e21_V_per_m2": 3.2, "asymmetry": 0.0, "isotope": "105Pd", "quadrupole_coupling_size_MHz": 51.0, "highest_NQR_line_MHz": 15.3}, "Bi1": {"Vzz_1e21_V_per_m2": -66.7, "asymmetry": 0.0, "Vzz_axis": "along c", "isotope": "209Bi", "quadrupole_coupling_size_MHz": 681, "highest_NQR_line_MHz": 113}, "Bi2": {"Vzz_1e21_V_per_m2": 33.5, "asymmetry": 0.0, "Vzz_axis": "along c", "isotope": "209Bi", "quadrupole_coupling_size_MHz": 342, "highest_NQR_line_MHz": 57.0}}}, "structure": {"origin_choice": 2, "cell": {"a": 4.64, "c": 9.554}, "sites": [["Ca", "2c", 0.25, 0.25, 0.2352], ["Pd", "2a", 0.75, 0.25, 0], ["Bi", "2b", 0.75, 0.25, 0.5], ["Bi", "2c", 0.25, 0.25, 0.8399]], "relaxed_in": "r²SCAN+rVV10", "starting_structure": "a calculated one from the Alexandria database"}, "ground_state": {"method": "r²SCAN+rVV10", "program": "our DFT code", "energy_above_hull_meV_per_atom": 23, "magnetic_order": "none"}, "notes_on_the_results": {"notes": ["By Löwdin's projections, Bi1's p orbital along the axis of Vzz holds 1.35 electrons, and the two across it 1.02 each on average; Bi2's p orbital along the axis of Vzz holds 1.05 electrons, and the two across it 1.21 each on average. These counts move charge from anions to cations, so they compare only between sites with like neighbours, and to about 0.03 electron. In our tests such counts followed large changes of a gradient, but not always those of about 10%.", "At Ca and Pd, a coarser mesh of k-points may change the gradient by up to a quarter, or by 0.04 × 10²¹ V/m² where it is small."]}, "run_times": {"this_property": ["Our DFT code, r²SCAN+rVV10 single point with electric field gradients, 2 runs (8 atoms, 800 eV cutoff): 27 s (968 k-points) and 43 s (1,960 k-points) on 16 vCPUs (AMD EPYC).", "Our DFT code, r²SCAN+rVV10 single point (8 atoms, 432 k-points): 21 s on 4 vCPUs (AMD EPYC).", "Together these used 20 vCPU-minutes."]}}